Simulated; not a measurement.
{"formula": "C20H8O6", "space_group": "I4_1md", "property": "effective masses", "method": {"name": "r²SCAN+rVV10 without spin–orbit coupling or phonons, as the bare bands' conductivity masses, averaged over each edge's carriers at 300 K", "program": "The DFT code and BoltzTraP2 26.3.1"}, "notes": ["A carrier's mass is the harmonic mean over directions.", "The distance to the next band is the least at one k-point, among the states within 0.1 eV of the edge.", "Coordinates of k are in the reciprocal axes of the conventional cell."], "caution": "The crystal's structure or ground state is in some doubt; see the notes after the results.", "structure": {"cell": {"a": 10.635, "c": 12.569}, "sites": [["C", "8b", 0, 0.0629, 0], ["C", "8b", 0, 0.0631, 0.1985], ["C", "8b", 0, 0.1222, 0.3084], ["C", "8b", 0, 0.1363, 0.0995], ["C", "16c", 0.063, 0.1862, 0.717], ["C", "16c", 0.0633, 0.3876, 0.6139], ["C", "16c", 0.1356, 0.2922, 0.6716], ["H", "8b", 0, 0.1175, 0.9273], ["H", "8b", 0, 0.2243, 0.308], ["H", "16c", 0.1191, 0.1133, 0.7546], ["O", "8b", 0, 0.2513, 0.0988], ["O", "16c", 0.1991, 0.2492, 0.4357]], "relaxed_in": "r²SCAN+rVV10", "starting_structure": "a measured one from the Crystallography Open Database"}, "values": {"electron_mass_mₑ": 14, "electron_masses_by_direction_mₑ": {"in the ab plane": 11, "along c": 29}, "electron_density_of_states_mass_mₑ": 15, "effective_density_of_conduction_states_at_300_K_per_cm3": 1.5e+21, "conduction_bottom_at": "near k = (0.28, 0.28, 0)", "distance_to_the_next_conduction_band_eV": 0.0, "hole_mass_mₑ": 5.0, "hole_masses_by_direction_mₑ": {"in the ab plane": 4.2, "along c": 8.2}, "hole_density_of_states_mass_mₑ": 11, "effective_density_of_valence_states_at_300_K_per_cm3": 8.8e+20, "valence_top_at": "zone-boundary point k = (0.5, 0, 0.5)", "distance_to_the_next_valence_band_eV": 0.0}, "ground_state": {"method": "r²SCAN+rVV10", "program": "dft", "energy_above_hull_meV_per_atom": 374, "magnetic_order": "none"}, "notes_on_the_results": {"notes": ["The remaining notes are on the crystal's structure and ground state.", "Its volume ends 5% smaller than in the measured structure from which it began. The calculation leaves out thermal and zero-point expansion.", "In our tests on crystals of molecules, so narrow a gap in r²SCAN+rVV10 was typically 25 to 40% narrower than HSE06's, which may itself be too narrow."], "on_the_method": {"known_error": "We have no test on crystals of molecules or on bands as narrow as its electrons' and holes', whose masses depend strongly on the functional, and whose real carriers often hop as small polarons."}}, "run_times": {"this_property": ["r²SCAN+rVV10 single point with band energies, 6 runs (68 atoms, 16 k-points): from 22 s (bands at 1 k-point) to 5.2 min (bands at 320 k-points) on 16 vCPUs, summing to 15 min.", "BoltzTraP2, band interpolation and Boltzmann transport (68 atoms, 16 bands, 259 irreducible k-points): 6 s on 4 vCPUs (AMD EPYC).", "Together these used 4.0 vCPU-hours."]}}